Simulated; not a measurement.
{"title": "Co-reactant's ligand exchange, on α-cristobalite SiO₂(101) with 4.9 single silanols per nm²: first SiMe(NMe₂)₃ binds at O–H and loses NMe₂ as HNMe₂; and in this step NH₃ replaces the grafted group's NMe₂ with NH₂, releasing HNMe₂", "sort": "co-reactant's ligand exchange", "process": "Steps of this sort occur in a co-reactant's half-cycle of atomic layer deposition. These molecules and this surface are one of many combinations that were calculated for comparison, and need not be a working process.", "equation": "O–SiMe(NMe₂)₂* + NH₃ → O–SiMe(NH₂)(NMe₂)* + HNMe₂", "notation": "A star marks what is bound to the surface. The atoms before a grafted atom count the surface's hydrogens that its ligands have taken, and it may be bonded to more. Me is methyl and NMe₂ is dimethylamido.", "surface": "α-cristobalite SiO₂(101) with 4.9 single silanols per nm², carrying the product of O–H* + SiMe(NMe₂)₃ → O–SiMe(NMe₂)₂* + HNMe₂. Its Si atom is bonded to one O of the face's own", "molecules": ["SiMe(NMe₂)₃, tris(dimethylamino)(methyl)silane", "NH₃, ammonia", "HNMe₂, dimethylamine"], "series": [{"series": "on several surfaces: first SiMe(NMe₂)₃ binds at X–H and loses NMe₂ as HNMe₂; and in this step NH₃ replaces the grafted group's NMe₂ with NH₂, releasing HNMe₂", "what_changes": "the surface", "here": "α-cristobalite SiO₂(101) with 4.9 single silanols per nm²"}, {"series": "on α-cristobalite SiO₂(101) with 4.9 single silanols per nm²: first MMe(NMe₂)₃ binds at O–H and loses NMe₂ as HNMe₂; and in this step NH₃ replaces the grafted group's NMe₂ with NH₂, releasing HNMe₂", "what_changes": "the central atom M", "here": "Si"}, {"series": "on α-cristobalite SiO₂(101) with 4.9 single silanols per nm²: first SiMeL₃ binds at O–H and loses L as HL; and in this step NH₃ replaces the grafted group's L with NH₂, releasing HL", "what_changes": "the ligand L", "here": "NMe₂"}, {"series": "on α-cristobalite SiO₂(101) with 4.9 single silanols per nm²: first a precursor of Si binds at O–H and loses NMe₂ as HNMe₂; and in this step NH₃ replaces the grafted group's NMe₂ with NH₂, releasing HNMe₂", "what_changes": "the rest of the precursor", "here": "SiMe(NMe₂)₃"}, {"series": "on α-cristobalite SiO₂(101) with 4.9 single silanols per nm²: first SiMe(NMe₂)₃ binds at O–H and loses NMe₂ as HNMe₂; and in this step HY replaces the grafted group's NMe₂ with Y, releasing HNMe₂", "what_changes": "the molecule HY", "here": "NH₃"}], "method": {"slab": "The slab was cut from the bulk crystal, with two sheets of tetrahedra. Its lowest layers are held at the bulk's places, and their cut bonds are capped with H. Its top was annealed with the learned potential PET-MAD-S 1.6, and r²SCAN+rVV10 then chose among several forms. The cell has r²SCAN+rVV10's own lattice constants. For this record DFT relaxed all but the 40 held atoms of the slab's 134 (Si₃₃C₅H₃₀N₂O₆₄), in a periodic cell of 12.86 by 12.86 Å at 99° (1.63 nm²) that is 27.5 Å high. Any DFT that went into making the slab beforehand, as for its lattice constants, was done in our DFT code, another plane-wave PAW code.", "dft": "Plane-wave PAW DFT in VASP 6.6.1, with a cutoff of 500 eV, the Γ point alone, Gaussian smearing of 0.01 eV and a dipole correction. Each gas is one molecule in a box, at the same cutoff. The PAW datasets are VASP's C_GW_new, H_GW, N_GW_new, O_GW_new and Si, whose projectors are applied in real space on slabs. Structures were converged on r²SCAN+rVV10's own forces, to 0.03 eV/Å unless a doubt says otherwise, by our optimiser, in which a learned potential only chooses the next point. Each energy is then a single point from a fresh start, with its total moment held at a whole number. Where a closed shell on a slab had orbitals that polarise easily, or a narrow gap, a start with opposed moments was tried too, and a triplet if that won, if the gap was narrow or, in r²SCAN+rVV10, if one atom had filled and empty levels close together. A molecule with a small gap was tried at other total moments. Other methods began from r²SCAN+rVV10's moments, and on a slab kept an open shell's total. The lowest state is given, and that search can miss a lower one. The values in HSE06-D3(BJ), rev-vdW-DF2 and RPBE are such single points on r²SCAN+rVV10's structures, and not those methods' own minima or saddles. RPBE has no dispersion term, so can put a state that dispersion binds, as it does a large adsorbed molecule, far too high. Short launches in RPBE start each run, seed its spins, and print the charges of r²SCAN+rVV10's orbitals, which they then hold still. Their energies and forces, of which VASP can warn, aren't used.", "search": "Paths were searched with the potential PET-MAD (PET-MAD-S 1.6, learned from r²SCAN without spin), with D3(BJ) added. From 5 choices of reacting atoms it relaxed 218 poses with the bonds half made, tried to climb from 36 of them to saddles, and drove the bonds from 20 other starts, and found 37 paths, repeats included. The choices were of these sorts: at the grafted Si, with the molecule's hydrogen going straight to the NMe₂; at the grafted Si, with the molecule's proton passed on by an OH bonded to one Si. A second learned potential made 158 further searches for saddles and relaxed 200 poses of the adsorbed gas. 10 of the lowest paths were then tried in DFT. The record gives one that runs downhill from the gas if there is one, and otherwise the lowest, preferring those without side reactions. Each saddle has a negative curvature in DFT, and was followed down on both sides. A lower path, or another reaction altogether, may exist. Any barrier between the gas and the path's start wasn't searched for in DFT.", "clusters": "A value “on a cluster” is the slab's in HSE06-D3(BJ), plus the named method's less HSE06-D3(BJ)'s on C3H19N3O2Si2, which is cut from each structure around the reacting atoms, with H on its 6 cut bonds. A gas is its own cluster. Those runs are PySCF's, all-electron and scalar-relativistic (X2C), with density fitting and no counterpoise correction. The functionals are in x2c-TZVPPall with added diffuse functions, and the VV10 and rVV10 terms are evaluated on densities that were converged without them. CCSD(T) is on restricted Hartree–Fock orbitals in x2c-TZVPPall, with a frozen core, and without the empty natural orbitals that MP2 and HSE06 hardly fill. MP2 adds those orbitals and the step to x2c-QZVPPall with diffuse functions, without extrapolating. Whatever the cluster leaves out, such as most of a molecule's binding by dispersion, stays the hybrid's. In six other cases, ωB97M-V's values on a cluster lay a mean 0.07 eV (6%) from its values on the whole slab in our DFT code, mostly binding more, and 0.19 eV (25%) for one adsorption.", "zero_point_terms": "They are harmonic, from the vibrations of 14 atoms at and around the reacting bonds, with all the others held. Each is for r²SCAN+rVV10's own states, and needn't suit a method whose value is between others. None is given for a value whose free molecule isn't wholly among those atoms. DFT's are from central differences of 0.03 Å, which soften the turning of an X–H, so that a free H₂'s or HF's reads up to about 200i cm⁻¹. "}, "known_errors": ["This sort of step missed our check against measurements. Against 4 measured apparent activation energies, of silanes with silica's OH and of water with Al–CH₃, with zero-point terms added, r²SCAN+rVV10 was off by 0.27 eV on average (31% of their mean size), and too low in 2. On the same structures the error was 0.26 eV (30%) in HSE06-D3(BJ), 0.28 eV (33%) in rev-vdW-DF2, 0.48 eV (56%) in RPBE. Of 5 differences over 0.3 eV between those cases, r²SCAN+rVV10 had the right sign in 3, and was off by 0.45 eV (55%) on average. One reference was measured in supercritical CO₂, and one is our slope through two measured rates. No barrier of a metal precursor, or on a nitride, was checked. As a rough test of energies, one molecule's ligand exchanges in r²SCAN+rVV10 released this share of a whole cycle's measured heat, which includes the film's condensation: 72% for Al₂O₃. These checks, and any counts of repeated searches, are from calculations in our DFT code, another code. On our DFT code's structures for 81 cases, VASP's barriers and energies differed from that code's by a mean 0.016 eV in r²SCAN+rVV10 (1.4% of their mean size), by 0.009 eV or less in HSE06-D3(BJ) and RPBE (under 1%), and by 0.031 eV in rev-vdW-DF2 (3%). In the 38 quickest of 64 cases that were repeated whole, r²SCAN+rVV10's values differed by a median 0.013 eV (1%). But three of those searches ended with another path or site, and had values up to fourfold, or 1.5 eV, apart.", "In 97 random steps of this kind, searched with one potential, a second search with twice the tries found a path more than 0.1 eV lower, or one with no barrier, in 16, where barriers averaged 0.9 eV. Three slower ones hadn't ended, and neither search can find a mechanism that wasn't among its routes.", "In our DFT code, a finer k-mesh moved barriers and reaction energies by under 0.01 eV on average (under 1%), and by 0.17 eV at most.", "Energies are electronic ones, extrapolated to no smearing, with no zero-point, thermal or entropy terms and no spin–orbit coupling. They hold for this slab and coverage, and the slab's size wasn't varied for this case."], "doubts": ["Some of these results are doubtful; see the notes after them."], "reacting_bonds": {"site_and_mechanism": "at the grafted Si, with the molecule's proton passed on by an OH bonded to one Si", "bonds_to_form": ["Si112–N135", "H136–O106", "H109–N127"], "bonds_to_break": ["N135–H136", "O106–H109"], "bonds_free_to_break_or_stay": ["Si112–N127"]}, "outcome": "One saddle was found on the path.", "values": [{"quantity": "barrier", "definition": "The energy of the saddle less that of the adsorbed complex. The path itself starts 0.49 eV above the latter, and no barrier between those two was calculated.", "eV": null}, {"quantity": "saddle's energy from the gas", "definition": "The energy of the saddle less that of the reactants apart. It's negative where the saddle lies below the gas's level.", "eV": null}, {"quantity": "reverse barrier", "definition": "The energy of the saddle less that of the path's end.", "eV": null}, {"quantity": "adsorption energy", "definition": "The energy of the adsorbed complex less that of the reactants apart. It's negative where the gas binds, before it reacts. Only places near the reacting sites were searched.", "eV": {"r²SCAN+rVV10": -0.67, "CCSD(T) on a cluster": -0.66, "HSE06-D3(BJ)": -0.67, "rev-vdW-DF2": -0.63, "RPBE": -0.34, "ωB97M-V on a cluster": -0.66}, "agreement": "The slab's 3 methods with dispersion agree on the sign, and span 0.04 eV, or 6% of r²SCAN+rVV10's value. RPBE, without dispersion, has the same sign as r²SCAN+rVV10.", "zero_point_term_to_add_eV": {"r²SCAN+rVV10": 0.1}}, {"quantity": "reaction energy", "definition": "The energy of the products apart less that of the reactants apart. It's negative where the step releases energy. The surface after was relaxed from this path's end, and may not be in its lowest form.", "eV": {"r²SCAN+rVV10": 0.01, "CCSD(T) on a cluster": 0.06, "HSE06-D3(BJ)": 0.0, "rev-vdW-DF2": 0.04, "RPBE": -0.31, "ωB97M-V on a cluster": 0.05}, "agreement": "The slab's 3 methods with dispersion span 0.04 eV."}, {"quantity": "reaction energy to the lowest product found", "definition": "The same equation's energy, to the lowest product of a separate search over sites and conformers, which a learned potential proposed and DFT relaxed. No path to that product was calculated. This case's series take this value. Its route or site, before it relaxed: at the grafted Si, with the molecule's hydrogen going straight to the NMe₂. In it Si112 is bonded to O105, N135, N118 and C113; N135 is bonded to H138, H137 and Si112.", "eV": {"r²SCAN+rVV10": -0.09, "HSE06-D3(BJ)": -0.09, "rev-vdW-DF2": -0.04, "RPBE": -0.28}, "agreement": "The slab's 3 methods with dispersion agree on the sign, and span 0.05 eV. RPBE, without dispersion, has the same sign as r²SCAN+rVV10."}, {"quantity": "reaction energy before anything leaves", "definition": "The energy of the path's end less that of the reactants apart.", "eV": {"r²SCAN+rVV10": -0.41, "CCSD(T) on a cluster": -0.33, "HSE06-D3(BJ)": -0.4, "rev-vdW-DF2": -0.35, "RPBE": -0.28, "ωB97M-V on a cluster": -0.33}, "agreement": "The slab's 3 methods with dispersion agree on the sign, and span 0.06 eV, or 15% of r²SCAN+rVV10's value. RPBE, without dispersion, has the same sign as r²SCAN+rVV10.", "zero_point_term_to_add_eV": {"r²SCAN+rVV10": 0.12}}, {"quantity": "desorption energy of what leaves", "definition": "The energy of the products apart less that of the path's end. It includes the surface's relaxation afterwards, and no barrier to it was searched for.", "eV": {"r²SCAN+rVV10": 0.42, "CCSD(T) on a cluster": 0.39, "HSE06-D3(BJ)": 0.39, "rev-vdW-DF2": 0.39, "RPBE": -0.02, "ωB97M-V on a cluster": 0.38}, "agreement": "The slab's 3 methods with dispersion agree on the sign, and span 0.03 eV, or 7% of r²SCAN+rVV10's value."}], "notes": ["No rate is given, since the barrier or the vibrations that were calculated don't support one.", "HSE06-D3(BJ)'s exact exchange is on VASP's coarser grid (PRECFOCK = Fast). "], "states": {"about": "All of these are r²SCAN+rVV10's, unless a key names another method. An atom's number is its place in the cell, and a bonded neighbour is any atom within about 1.3 times the sum of the covalent radii, which at a saddle can be a mere contact. Energies count from the surface before the step, with any arriving gas far away. An imaginary wavenumber is from DFT's curvature along a direction that the optimiser's model gave, so its size is roughly a lower limit. Stiff vibrations are the harmonic ones above 1300 cm⁻¹, of the atoms around the reacting bonds alone. A slab's gap and edges are those of the whole thin slab at its k-points, surface states and underside included, so they aren't the material's own. Where a molecule has no bound empty level, its LUMO is a state of its box. The dipole is the whole cell's, and is positive where its positive end is on top. Bader's charges are from VASP's smooth valence density, in basins that critic2 found, and in tests lay up to 0.23 e from those of our DFT code (about 6% of Si's, and 10% of H's). ", "in_order": [{"state": "the surface before the step", "is": "a minimum", "lengths_Å": {"H109–N127": 3.49, "O106–H109": 0.98, "Si112–N127": 1.77}, "stiff_vibrations_per_cm": [3570], "bonded_neighbours_Å": {"O106": "H109 0.98, Si82 1.63", "H109": "O106 0.98", "Si112": "O105 1.63, N118 1.70, N127 1.77, C113 1.85", "N127": "C126 1.47, C128 1.47, Si112 1.77"}, "bader_charges_e": {"O106": -1.51, "H109": 0.7, "Si112": 3.05, "N127": -1.5}, "gap_eV": {"r²SCAN+rVV10": 4.14, "HSE06-D3(BJ)": 4.94}, "band_edges_from_the_vacuum_eV": {"r²SCAN+rVV10": {"highest_filled": -5.11, "lowest_empty": -0.97}, "HSE06-D3(BJ)": {"highest_filled": -5.8, "lowest_empty": -0.86}}, "dipole_e_Å": 0.49}, {"state": "the arriving gas", "is": "a molecule of NH₃", "lengths_Å": {"N135–H136": 1.01}, "stiff_vibrations_per_cm": [1663, 1665, 3449, 3570, 3574], "bonded_neighbours_Å": {"N135": "H137 1.01, H136 1.01, H138 1.01", "H136": "N135 1.01"}, "bader_charges_e": {"N135": -1.23, "H136": 0.41}, "homo_lumo_gap_eV": {"r²SCAN+rVV10": 6.21, "HSE06-D3(BJ)": 6.75}}, {"state": "the adsorbed complex", "is": "a minimum off the path, the lowest that was found with the gas whole, which may lie at another site", "energy_eV": -0.67, "lengths_Å": {"N135–H136": 1.02, "N135–H103": 1.81, "N135–H111": 2.13}, "stiff_vibrations_per_cm": [1652, 1678, 3362, 3494, 3548, 3581], "bonded_neighbours_Å": {"H103": "O99 0.99", "H111": "O108 0.97", "N135": "H138 1.02, H136 1.02, H137 1.02", "H136": "N135 1.02"}, "bader_charges_e": {"H103": 0.66, "H111": 0.68, "N135": -1.32, "H136": 0.45, "sum over the atoms from the gas": 0.07}, "gap_eV": {"r²SCAN+rVV10": 4.21, "HSE06-D3(BJ)": 4.87}, "dipole_e_Å": 0.76}, {"state": "the path's start", "is": "a minimum", "energy_eV": -0.18, "lengths_Å": {"Si112–N135": 4.31, "H136–O106": 6.33, "H109–N127": 1.86, "N135–H136": 1.02, "O106–H109": 0.99, "Si112–N127": 1.76}}, {"state": "the saddle", "is": "a saddle", "lengths_Å": {"Si112–N135": 1.93, "H136–O106": 1.57, "H109–N127": 1.04, "N135–H136": 1.08, "O106–H109": 1.7, "Si112–N127": 2.29}, "angles_deg": {"H136–N135–Si112": 115, "N127–Si112–N135": 74, "N135–H136–O106": 168, "H109–O106–H136": 63, "O106–H109–N127": 175, "Si112–N127–H109": 98}, "bonded_neighbours_Å": {"O106": "Si82 1.58", "H109": "N127 1.04", "Si112": "O105 1.67, N118 1.77, N135 1.93, N127 2.29, C113 1.86", "N127": "H109 1.04, C126 1.47, C128 1.48, Si112 2.29", "N135": "H138 1.02, H137 1.02, H136 1.08, Si112 1.93", "H136": "N135 1.08"}, "bader_charges_e": {"O106": -1.54, "H109": 0.53, "Si112": 2.98, "N127": -1.25, "N135": -1.47, "H136": 0.56}, "gap_eV": {"r²SCAN+rVV10": 4.83, "HSE06-D3(BJ)": 5.44}, "dipole_e_Å": 1.01}, {"state": "the path's end", "is": "a minimum", "energy_eV": -0.41, "lengths_Å": {"Si112–N135": 1.73, "H136–O106": 0.99, "H109–N127": 1.02, "N135–H136": 1.89, "O106–H109": 2.14, "Si112–N127": 4.45}, "stiff_vibrations_per_cm": [1476, 1600, 3220, 3311, 3456, 3516], "bonded_neighbours_Å": {"O106": "H136 0.99, Si82 1.62", "H109": "N127 1.02", "Si112": "O105 1.63, N135 1.73, N118 1.74, C113 1.85", "N127": "H109 1.02, C126 1.46, C128 1.46", "N135": "H137 1.02, H138 1.03, Si112 1.73", "H136": "O106 0.99"}, "bader_charges_e": {"O106": -1.5, "H109": 0.45, "Si112": 3.04, "N127": -1.18, "N135": -1.66, "H136": 0.67}, "gap_eV": {"r²SCAN+rVV10": 4.76, "HSE06-D3(BJ)": 5.54}, "dipole_e_Å": 0.64}, {"state": "the surface after the step", "is": "a minimum", "lengths_Å": {"Si112–N135": 1.74, "H136–O106": 0.98, "N135–H136": 1.95}, "stiff_vibrations_per_cm": [1577, 3364, 3472, 3551], "bonded_neighbours_Å": {"O106": "H136 0.98, Si82 1.62", "Si112": "O105 1.63, N118 1.74, N135 1.74, C113 1.85", "N135": "H138 1.01, H137 1.02, Si112 1.74", "H136": "O106 0.98"}, "bader_charges_e": {"O106": -1.49, "Si112": 3.04, "N135": -1.64, "H136": 0.66}, "gap_eV": {"r²SCAN+rVV10": 5.04, "HSE06-D3(BJ)": 5.76}, "band_edges_from_the_vacuum_eV": {"r²SCAN+rVV10": {"highest_filled": -5.91, "lowest_empty": -0.87}, "HSE06-D3(BJ)": {"highest_filled": -6.61, "lowest_empty": -0.85}}, "dipole_e_Å": 0.62}, {"state": "the leaving gas", "is": "a molecule of C₂H₇N", "lengths_Å": {"H109–N127": 1.01}, "stiff_vibrations_per_cm": [1474, 3487], "bonded_neighbours_Å": {"H109": "N127 1.01", "N127": "H109 1.01, C128 1.45, C126 1.45"}, "bader_charges_e": {"H109": 0.39, "N127": -1.14}, "homo_lumo_gap_eV": {"r²SCAN+rVV10": 5.13, "HSE06-D3(BJ)": 5.61}}]}, "structures": {"about": "Positions in Å of the reacting groups and the atoms that hold them, with the vacuum along +z. The slab is periodic in its plane, so two bonded atoms may be printed a cell apart. The minima and saddles are r²SCAN+rVV10's.", "the path's start": "Si82 3.38 2.77 12.76; O105 6.86 -0.80 14.32; O106 3.15 2.06 14.19; H109 3.90 1.52 14.56; Si112 6.11 -0.51 15.74; C113 7.37 -0.57 17.09; N118 4.91 -1.77 15.90; C126 6.27 2.15 15.40; N127 5.32 1.05 15.67; C128 4.47 1.42 16.82; H129 5.71 3.06 15.17; H130 6.89 1.92 14.53; H131 6.92 2.35 16.26; H132 5.01 1.38 17.78; H133 4.12 2.45 16.68; H134 3.59 0.78 16.86; N135 9.73 1.81 15.59; H136 9.37 1.16 14.89; H137 10.74 1.83 15.44; H138 9.39 2.72 15.32", "the path's end": "Si82 3.39 2.75 12.75; O105 6.85 -0.94 14.28; O106 3.13 2.05 14.19; H109 2.86 2.50 16.26; Si112 6.09 -0.63 15.70; C113 7.36 -0.79 17.04; N118 4.80 -1.79 15.88; C126 2.63 2.85 18.25; N127 2.75 1.95 17.11; C128 1.56 1.12 16.95; H129 1.72 3.47 18.22; H130 3.50 3.50 18.30; H131 2.61 2.26 19.18; H132 1.45 0.46 17.81; H133 0.63 1.71 16.85; H134 1.67 0.49 16.06; N135 5.30 0.91 15.63; H136 3.86 1.48 14.54; H137 5.91 1.69 15.46; H138 4.67 1.15 16.40"}, "notes_on_the_results": {"doubts": ["The path's start lies 0.49 eV above the adsorbed complex. No path up to it was converged, so a higher saddle may lie there. Or a much easier way may start from that complex.", "Another proposed path, which might be lower, came to nothing in DFT. The path has a hump, at which no saddle was found."]}, "run_times": ["search for the lowest product with the learned potential PET-MAD and D3(BJ), 2 runs (138 to 144 atoms): 678 to 1,084 s each on 16 vCPUs (AMD EPYC, Intel Xeon).", "first guesses at the step's saddles with the learned potential PET-MAD and D3(BJ), 2 runs (138 to 144 atoms): 480 to 681 s each on 16 vCPUs (AMD EPYC, Intel Xeon).", "relaxations with a learned potential, and not DFT, 3 runs (128 to 138 atoms): 31 to 52 s each on one shared H100.", "checks of the proposed structures with the learned potential PET-MAD and D3(BJ), 3 runs (138 to 144 atoms): 54 to 485 s each on 8 vCPUs (AMD EPYC, Intel Xeon).", "search for the step's paths with the learned potential PET-MAD and D3(BJ) (138 atoms): 5,297 s on 16 vCPUs (Intel Xeon).", "searches for saddles and their ends with a learned potential, and not DFT, 3 runs (138 atoms): 19 to 330 s each on one shared H100.", "single points of a molecule or a capped cluster in HSE06-D3(BJ), ωB97M-V, r²SCAN+rVV10, in a triple-zeta basis, in PySCF, 7 runs (4 to 29 atoms): 7 to 225 s each on 8 vCPUs (AMD EPYC, Intel Xeon).", "CCSD(T) of a molecule or a capped cluster in a triple-zeta basis, with MP2 in a quadruple-zeta one, in PySCF, 5 runs (19 to 29 atoms): 277 to 3,215 s each on 16 vCPUs (AMD EPYC, Intel Xeon).", "CCSD(T) of a molecule or a capped cluster in a triple-zeta basis, with MP2 in a quadruple-zeta one, in PySCF, 2 runs (4 to 10 atoms): 7 to 26 s each on 8 vCPUs (AMD EPYC, Intel Xeon)."]}